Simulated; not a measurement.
{"formula": "CaCuF4", "space_group": "Cmc2_1", "property": "altermagnetism and spin splitting", "method": {"name": "r²SCAN+U (U = 3 eV on Cu)", "program": "dft", "known_error": "Its classing of a given order agreed with a second analysis for all 137 antiferromagnets in our tests, so it is as sure as the calculated order and structure."}, "notes": ["The remaining notes are on the crystal's structure and ground state.", "In our tests on five chlorides and bromides, the gap in r²SCAN with a U was up to 1.5 eV too narrow. We have tested no fluoride, whose gap may be several eV too narrow.", "r²SCAN+U can choose the wrong magnetic order, or give one to a crystal that really has none."], "structure": {"cell": {"a": 3.797, "b": 15.123, "c": 5.372}, "sites": [["Ca", "4a", 0, 0.1702, 0], ["Cu", "4a", 0, 0.4147, 0.0553], ["F", "4a", 0, 0.102, 0.5885], ["F", "4a", 0, 0.2824, 0.285], ["F", "4a", 0, 0.3468, 0.7593], ["F", "4a", 0, 0.4574, 0.3871]], "relaxed_in": "r²SCAN+U (U = 3 eV on Cu)", "starting_structure": "a calculated one from the Open Quantum Materials Database"}, "values": {"is_altermagnet": false, "largest_spin_moment_within_a_sphere_μB": 0.8, "best_other_order_less_best_altermagnet_meV_per_magnetic_atom": -17}, "ground_state": {"method": "r²SCAN+U", "program": "dft", "energy_above_hull_meV_per_atom": 90, "magnetic_order": "antiferromagnetic"}, "notes_on_the_results": {"notes": ["In the calculated order, spins are parallel out to 3.72 Å, and opposed in all of the Cu–Cu pairs at 3.80 Å and in all at 5.32 Å. The real crystal's pattern can be another.", "It isn't an altermagnet, since a translation takes one spin's atoms to the other's, which makes the two spins' bands the same at every k-point. Of the orders that were searched, the best altermagnet lies 17 meV per Cu higher. That compares the best order of each sort on the structure and k-points of the search's rougher runs, and so leaves out what each gains by relaxing.", "The remaining notes are on the crystal's structure and ground state.", "The crystal lies 90 meV per atom above another structure of this formula, a measured one (COD 1534090) in space group I4/mcm."]}}